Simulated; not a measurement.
{"material": "A free film of tetragonal (P4₂/nmc) ZrO2 with (110) faces, 5 layers of cations thick, at its crystal's own lattice, bare", "series": ["A free film of tetragonal (P4₂/nmc) ZrO2 with (110) faces, at its crystal's own lattice, bare. What changes is the thickness.", "A free film of a compound in the phase tetragonal (P4₂/nmc) with (110) faces, 5 layers of cations thick, at its crystal's own lattice, bare. What changes is the compound.", "A free film of ZrO2 with faces that come from the fluorite cube's {100}, 5 layers of cations thick, at its crystal's own lattice, bare. What changes is the phase and its face."], "method": "Plane-wave PAW DFT in VASP 6.6.1, with static nuclei and a 600 eV cutoff, on a neutral periodic film of Zr10O20 with 14 Å of vacuum and a dipole correction. It was cut from the crystal's r²SCAN+rVV10 structure (indexed on a cell of 3.595, 3.595 and 5.204 Å at 90.0°, 90.0° and 90.0°), with a face of 5.084 × 5.204 Å at 90.0°. Energies are on a 2×2 k-mesh that is shifted off Γ. Levels are on a 2×2 one with Γ, which can miss a band's edge, and so are HSE06's energies, as differences from r²SCAN+rVV10's. One-shot HSE06 is HSE06's energy and levels on r²SCAN+rVV10's orbitals, without self-consistency. There is no vibrational energy, substrate or electrode. The learned potential PET-MAD, with an electrostatic term of ours, relaxed 150 arrangements of a face on 1 cut between the layers of cations, with the inside held, and then 61 whole films. It also relaxed 16 starts made from the forms that like films take at another thickness or strain, in a smaller cell or in a like compound. With steps from PET-MAD, r²SCAN+rVV10 relaxed 5 structures, and this is the lowest that keeps the phase. The others ended -0.81, -0.95, -1.75 and -1.98 eV from it. No larger cell was searched, and no other phase unless this film or a like one fell into it. It was held to the symmetry that it was cut with. The other functionals' values are single points on that structure and on its crystal's. By our own marks, a film keeps its phase if at most a twentieth of its middle layers' bonds break, as few are new, and as vectors they lie within 0.3 Å of the crystal's on average, and keep 40% of the differences between their lengths. A bond that moves by over 1.2 Å counts as broken.", "known_errors": ["r²SCAN+rVV10's bare surface energies, as means over Wulff shapes, against 17 measured on oxides, nearly all by calorimetry on powders: 28% off on average (our mark is 25%), and 7 are too large in size; the changes between them are 79% off (mark 50%), and 37 of 49 go the right way. This missed our marks. The measurements disagree too: monoclinic ZrO2 has 3.45 J/m² by its heat of solution (Radha et al., 2009), and 1.93 by that of adsorbing water (Drazin and Castro, 2015).", "r²SCAN+rVV10's shifts of the outer atoms, against 18 from diffraction on TiO2, Al2O3, MgO and ZnO: 64% off on average (our mark is 40%), and 12 are too large in size; 16 of 18 have the right sign. This missed our marks.", "The crystals' ionisation energies in HSE06, one-shot or self-consistent, against 9 from photoemission on oxides and GaN: 7% off on average (our mark is 10%), and 3 are too large in size; the changes between them are 71% off (mark 50%), and 24 of 27 go the right way. This missed our marks.", "A search with twice the effort, from another seed, found a lower form, by over 0.02 J/m², in 0 of 40 bare films that keep their phase. The largest gain was 0.00 J/m², or 0% of their mean surface energy.", "The records give the forms so found, but a film with no such start may have missed as much.", "In PBEsol, Quantum ESPRESSO's energies for each area differ from VASP's by 1.1% on average, in 82 of our bare films.", "On average over the 319 of our bare ZrO2 films that had both, one-shot HSE06 differs from self-consistent HSE06 by 0.2% in the energy for each area, +0.05 eV (+0.6%) in the ionisation energy and +0.12 eV (+2.4%) in the gap."], "thickness_at_the_crystal's_density_nm": 1.27, "r²SCAN+rVV10_phase": "Of the 32 bonds that its middle has as cut, it has broken 0, and it has made 0 new. As vectors they lie 0.14 Å from the crystal's, and have 106% of the differences between their lengths. The coordination there is 6.3. So it keeps its phase, but only while its symmetry is held. Without its symmetry, the lowest film that was found lies 1.98 eV a cell (198 meV per cation) lower in r²SCAN+rVV10, at the same lattice. Of the 32 bonds that that one's middle has as cut, it has broken 4, and it has made 0 new. As vectors they lie 0.71 Å from the crystal's, and have -0% of the differences between their lengths. The coordination there is 6.4. So it has left its phase, as it was cut. Of the compound's crystals that we calculated, each turned and strained to fit, the nearest to its middle is monoclinic (P2₁/c), with the atoms a root-mean-square 0.18 Å off, and the next is non-polar orthorhombic (Pbcn), at 0.28 Å. That is no close fit.", "energies": {"about": "The film's energy over that of its crystal, for the area of its two faces, so it's their mean.", "surface_energy_J_per_m2": {"r²SCAN+rVV10": 2.219, "r²SCAN": 1.959, "PBEsol": 1.902, "LDA": 2.224, "one-shot HSE06": 1.87, "HSE06": 1.87, "spread_as_percent_of_the_main_value": 16}, "the_compound's_usual_phase": "monoclinic (P2₁/c)", "the_film's_energy_over_that_phase's_crystal_meV_per_cation": {"r²SCAN+rVV10": 793.6, "r²SCAN": 726.6, "PBEsol": 706.6, "LDA": 789.1, "one-shot HSE06": 714.2, "HSE06": 712.9}, "its_own_crystal's_part_of_that_meV_per_cation": {"r²SCAN+rVV10": 60.9, "r²SCAN": 79.8, "PBEsol": 78.7, "LDA": 54.7, "one-shot HSE06": 96.6, "HSE06": 95.3}}, "r²SCAN+rVV10_stress": {"about": "The film's stress beyond its crystal's, as the mean of its two faces. It's positive where a face would shrink, and x is along the cell's first axis.", "surface_stress_N_per_m": {"xx": 3.95, "yy": 5.34, "xy": 6.08}}, "levels_eV": {"the_top's_vacuum_over_the_bottom's": {"r²SCAN+rVV10": 0.0, "r²SCAN": 0.0, "PBEsol": 0.0, "LDA": 0.0, "HSE06": 0.0}, "about_the_edges": "Against the vacuum beside each face. The film's own edges are its last filled and first empty levels, wherever in the film they lie. The crystal's edges are those of the bulk, placed by the mean potential at the middle layers' cations, so they leave out surface states and confinement.", "the_film's_own_edges": {"r²SCAN+rVV10": {"top": {"ionisation_energy": 7.4, "electron_affinity": 3.84}, "bottom": {"ionisation_energy": 7.4, "electron_affinity": 3.84}, "gap": 3.56}, "one-shot HSE06": {"top": {"ionisation_energy": 8.16, "electron_affinity": 3.39}, "bottom": {"ionisation_energy": 8.16, "electron_affinity": 3.39}, "gap": 4.78}, "HSE06": {"top": {"ionisation_energy": 8.12, "electron_affinity": 3.47}, "bottom": {"ionisation_energy": 8.12, "electron_affinity": 3.47}, "gap": 4.65}}, "the_crystal's_edges": {"r²SCAN+rVV10": {"top": {"ionisation_energy": 8.09, "electron_affinity": 3.51}, "bottom": {"ionisation_energy": 8.09, "electron_affinity": 3.51}, "gap": 4.58}, "one-shot HSE06": {"top": {"ionisation_energy": 8.81, "electron_affinity": 3.02}, "bottom": {"ionisation_energy": 8.81, "electron_affinity": 3.02}, "gap": 5.79}, "HSE06": {"top": {"ionisation_energy": 8.83, "electron_affinity": 3.14}, "bottom": {"ionisation_energy": 8.83, "electron_affinity": 3.14}, "gap": 5.7}}}, "r²SCAN+rVV10_structure": {"about": "Coordinations are Hoppe's effective ones, with their weighted bond lengths. An anion's charge is Bader's, with its hydrogens'. A face's anions are those down to 1.2 Å under its outer layer of cations.", "space_group_within_0.05_A": "P2/c", "its_cut_leaves_two_like_faces": true, "the_crystal": {"coordination": 6.7, "bond_A": 2.156, "bader_charge_e": 2.69, "anions": ["8 O on 4 cations at 2.23 Å, -1.34 e"]}, "layers_of_cations_from_the_top": {"coordination": [5.0, 6.3, 6.3, 6.3, 5.0], "bond_A": [2.09, 2.155, 2.144, 2.155, 2.09], "bader_charge_e": [2.61, 2.68, 2.67, 2.68, 2.61]}, "spacings_between_them_A": [2.6, 2.573, 2.573, 2.6], "their_changes_from_the_crystal's_percent": [2.3, 1.2, 1.2, 2.3], "each_face's_anions_and_any_foreign_ones_inside": {"top": ["2 O on 2 cations at 2.05 Å, -1.27 e", "2 O on 4 cations at 2.25 Å, -1.35 e"], "bottom": ["2 O on 2 cations at 2.05 Å, -1.27 e", "2 O on 4 cations at 2.25 Å, -1.35 e"]}, "cell_A": [[5.084, 0.0, 0.0], [0.0, 5.204, 0.0], [0.0, 0.0, 26.2]], "fractional_positions": {"O": "0.2522 0.7451 0.7335; 0.7478 0.2549 0.7335; 0.7530 0.7755 0.6601; 0.2470 0.2245 0.6601; 0.7646 0.2837 0.6366; 0.2354 0.7163 0.6366; 0.2413 0.2950 0.5539; 0.7587 0.7050 0.5539; 0.2475 0.8119 0.5449; 0.7525 0.1881 0.5449; 0.7475 0.3119 0.4551; 0.2525 0.6881 0.4551; 0.7413 0.7950 0.4461; 0.2587 0.2050 0.4461; 0.2646 0.7837 0.3634; 0.7354 0.2163 0.3634; 0.2530 0.2755 0.3399; 0.7470 0.7245 0.3399; 0.2478 0.7549 0.2665; 0.7522 0.2451 0.2665", "Zr": "0.5000 0.0000 0.7000; 0.0000 0.5000 0.6949; 0.0000 0.0000 0.5984; 0.5000 0.5000 0.5981; 0.0000 0.5000 0.5032; 0.5000 0.0000 0.4968; 0.0000 0.0000 0.4019; 0.5000 0.5000 0.4016; 0.5000 0.0000 0.3051; 0.0000 0.5000 0.3000"}}, "run_times": ["a crystal's r²SCAN+rVV10 relaxation in VASP, with steps from PET-MAD, 10 runs (12 to 24 atoms): 274 to 1,537 s each on 16 vCPUs (AMD EPYC, Intel Xeon).", "a search of the faces with the learned potential PET-MAD, 2 runs (30 atoms): 204 to 569 s each on 16 vCPUs (Intel Xeon).", "a film's r²SCAN+rVV10 relaxation in VASP, with steps from PET-MAD, 7 runs (30 atoms): 291 to 2,136 s each on 16 vCPUs (AMD EPYC, Intel Xeon).", "relaxations with the learned potential PET-MAD, 3 runs (30 atoms): 58 to 121 s each on 8 vCPUs (AMD EPYC).", "a film's single points in VASP, in r²SCAN+rVV10, r²SCAN, PBEsol and the LDA, with Bader's charges by critic2 (30 atoms): 399 s on 16 vCPUs (AMD EPYC).", "a film's one-shot HSE06 single point in VASP, after one in r²SCAN+rVV10 (30 atoms): 232 s on 16 vCPUs (Intel Xeon).", "a film's HSE06 single point in VASP, after one in r²SCAN+rVV10 (30 atoms): 1,657 s on 16 vCPUs (Intel Xeon).", "a crystal's single points in VASP, in r²SCAN+rVV10, r²SCAN, PBEsol and the LDA, with Bader's charges by critic2 (12 atoms): 221 s on 8 vCPUs (AMD EPYC).", "a crystal's one-shot HSE06 single point in VASP, after one in r²SCAN+rVV10, 3 runs (12 atoms): 158 to 197 s each on 8 vCPUs (AMD EPYC).", "a crystal's HSE06 single point in VASP, after one in r²SCAN+rVV10 (12 atoms): 736 s on 16 vCPUs (AMD EPYC).", "a crystal's single points in VASP, in r²SCAN+rVV10, r²SCAN, PBEsol and the LDA, with Bader's charges by critic2, 2 runs (12 atoms): 155 to 179 s each on 16 vCPUs (AMD EPYC).", "a crystal's HSE06 single point in VASP, after one in r²SCAN+rVV10, 2 runs (12 atoms): 952 to 1,148 s each on 32 vCPUs (AMD EPYC).", "a crystal's r²SCAN+rVV10 relaxation in VASP, with steps from PET-MAD, 2 runs (12 atoms): 330 to 446 s each on 8 vCPUs (Intel Xeon)."]}